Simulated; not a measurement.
{"formula": "CsDyZnSe3", "space_group": "Cmcm", "property": "orbital make-up of the electronic states", "method": {"name": "r²SCAN+rVV10, with Löwdin's projections of the states", "program": "our DFT code", "known_error": "In our tests on 61 crystals, our DFT code and VASP agreed within 0.05 eV on a centre and 1 point on a share nine times in ten, but another choice of orbitals often changes a share by 10 to 60% of itself, and typically moves a centre by 0.1 eV, or by 0.3 for an early metal's d and 0.7 for a metal's p."}, "notes": ["Our DFT code projects the states on free atoms' orbitals, made orthogonal by Löwdin's method, and our own script averages over energy, so counts and shares are approximate.", "A shell's centre is the mean energy of the middle 80% of its filled states, over all its element's atoms, and its marks are the means around their 10% and 90% points. Its count includes its share of the bonds, so a formally empty shell has one too.", "In our tests against measurement (in arXiv:1505.05245 and arXiv:2007.11150), r²SCAN put the d states of Zn and Cd 1.6 to 3.2 eV too high.", "Energies are from the valence-band top, and states are counted down to −17 eV. A shell may have gaps between its marks, so its centre is a mean and needn't be a level. Weight in a distant band can pull a mark far out, and the centre too.", "The shares of the highest filled and the lowest empty state are means over any states that are degenerate with them. Those within 0.3 eV can differ, since a flatter band nearby can outweigh that state.", "The rest of the states lies in shells that aren't named, such as most elements' outer s, or in no orbital, as between the atoms. Most metals' empty p shells aren't projected on, so their neighbours' counts and shares take in part of that weight.", "The empty d shell of Cs isn't projected on, so the other atoms' shares take in part of that weight.", "The d shell of Dy is wide enough to take in part of the neighbours' states, so its weight in the filled states can be too high.", "These states are calculated without spin–orbit coupling, which would split Cs 5p and Se 4p.", "The remaining notes are on the crystal's structure and ground state.", "Dy is calculated as trivalent, with its 4f electrons held in the core, so their moment and levels are left out. Its PAW file is pslibrary's, regenerated with an added f projector that was set by agreement with VASP.", "The gap in r²SCAN+rVV10 is usually too narrow, but the 4f levels that are left out, above all Pr's and Tb's, can really lie inside a wide gap, and make the real one narrower still."], "values": {"filled_shells": {"Cs 5p": {"electrons_per_atom": 6.0, "centre_eV": -7.94, "lower_mark_eV": -8.3, "upper_mark_eV": -7.7}, "Dy 5d": {"electrons_per_atom": 1.9, "centre_eV": null, "lower_mark_eV": null, "upper_mark_eV": -1.2}, "Zn 3d": {"electrons_per_atom": 10.0, "centre_eV": -6.43, "lower_mark_eV": -6.5, "upper_mark_eV": -6.3}, "Se 4p": {"electrons_per_atom": 4.9, "centre_eV": -1.79, "lower_mark_eV": -3.8, "upper_mark_eV": -0.6}}, "shares_within_0.3_eV_of_the_valence_band_top_percent": {"Se 4p": 95, "Dy 5d": 2, "Zn 3d": 2, "the rest": 2}, "shares_within_0.3_eV_of_the_conduction_band_bottom_percent": {"Dy 5d": 64, "Se 4p": 10, "the rest": 26}, "shares_of_the_highest_filled_state_percent": {"Se 4p": 97, "Zn 3d": 2, "the rest": 1}, "shares_of_the_lowest_empty_state_percent": {"Dy 5d": 67, "Se 4p": 7, "the rest": 25}}, "structure": {"cell": {"a": 4.119, "b": 15.79, "c": 10.877}, "sites": [["Cs", "4c", 0, 0.259, 0.25], ["Dy", "4a", 0, 0, 0], ["Zn", "4c", 0, 0.5407, 0.25], ["Se", "4c", 0, 0.9459, 0.25], ["Se", "8f", 0, 0.3809, 0.5582]], "relaxed_in": "r²SCAN+rVV10", "starting_structure": "a measured one from the Crystallography Open Database"}, "ground_state": {"method": "r²SCAN+rVV10", "program": "our DFT code", "energy_above_hull_meV_per_atom": 0, "magnetic_order_without_4f_moments": "none"}, "notes_on_the_results": {"notes": ["Part of Dy 5d lies far down, among the s bands, which pull its lower mark down to −11.5 eV, and can pull its centre too, which comes out at −3.14 eV, so neither is given as a value.", "The highest energy at which Cs 5p holds most of the states is −7.61 eV, and the next band begins 1.00 eV above that."]}, "run_times": {"this_property": ["Our DFT code, r²SCAN+rVV10 single point with density of states (12 atoms, 147 k-points, 980-point k-mesh for the density of states): 39 s on 16 vCPUs (AMD EPYC)."]}}